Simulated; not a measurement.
{"formula": "BaReCl6", "space_group": "R-3", "property": "relaxed structure and formation energy", "method": {"name": "r²SCAN+rVV10", "program": "dft"}, "notes": ["A learned potential took the relaxation's first steps, and DFT finished it. No distortion of lower symmetry was looked for, except any that an order of spins or orbitals brings, so the crystal may be unstable against one.", "The values with spin–orbit coupling rest on a further run, with no atom moved and the spins started along c. All the others leave it out.", "The hull is built from a list of measured and predicted phases of these elements, in the same method. Most of those were relaxed by a learned potential and then loosely by DFT, which in a few left the potential's cell as it was.", "In our tests the cohesive energies of 22 transition metals missed by 0.4 eV per atom on average, and a compound carries its elements' errors in proportion.", "The formation energy is relative to bcc Ba, hcp Re and Cl₂ molecules.", "Our list of phases has no other structure of this formula, so none was compared.", "Its gap is called direct or indirect in the zone of the magnetic cell, which is twice as large as the crystal's primitive cell and folds its bands.", "Without a U, the gap in r²SCAN+rVV10 of a compound with moments on an open d shell can be several times too narrow.", "With spin–orbit coupling a gap in r²SCAN+rVV10 is usually too narrow, so it needn't be nearer the real one than the gap without.", "The magnetic orders were compared without spin–orbit coupling, which is strong on Re, and can change which is lowest.", "r²SCAN+rVV10 can choose the wrong magnetic order, or give one to a crystal that really has none."], "structure": {"cell": {"a": 6.508, "c": 18.135}, "sites": [["Ba", "3a", 0, 0, 0], ["Re", "3b", 0, 0, 0.5], ["Cl", "18f", 0.0086, 0.4085, 0.0921]], "relaxed_in": "r²SCAN+rVV10", "before_relaxation": {"source": "a calculated one from the Alexandria database", "space_group": "R-3", "cell": {"a": 6.714, "c": 18.584}, "sites": [["Ba", "3a", 0, 0, 0], ["Re", "3b", 0, 0, 0.5], ["Cl", "18f", 0.0223, 0.4046, 0.0932]]}}, "values": {"formation_energy_eV_per_atom": -1.673, "energy_above_hull_meV_per_atom": 23, "cohesive_energy_eV_per_atom": 3.94, "band_gap_eV": 1.82, "gap_is_direct": false, "least_direct_gap_eV": 1.91, "density_g_per_cm3": 4.02, "volume_Å3_per_atom": 27.72, "magnetic_order": "antiferromagnetic", "kind_of_order_is_decided_in_this_method": true, "net_moment_μB_per_formula_unit": 0.0, "formation_energy_with_spin_orbit_eV_per_atom": -1.665, "band_gap_with_spin_orbit_eV": 1.61, "dimensions_of_bonding": 3, "is_polar": false, "nearest_neighbours_Å": {"Re–Cl": 2.36, "Ba–Cl": 3.12}, "neighbours": {"Ba": "6 Cl at 3.12 Å [BaCl₆ octahedron, angles 86 to 94°]", "Re": "6 Cl at 2.36 Å [ReCl₆ octahedron]", "Cl": "1 Re at 2.36 Å and 1 Ba at 3.12 Å"}, "lowest_mixture_of_other_formulas": [{"formula": "ReCl4", "space_group": "P2/c", "share_of_atoms": 0.625, "formation_energy_eV_per_atom": -0.897, "structure_is_from": "the Materials Project"}, {"formula": "BaCl2", "space_group": "Pnma", "share_of_atoms": 0.375, "formation_energy_eV_per_atom": -3.03, "structure_is_from": "the Materials Project"}], "energy_above_that_mixture_meV_per_atom": 23}, "notes_on_the_results": {"notes": ["Through its 6 Cl, Ba shares corners with 6 Re. Through its 6 Cl, Re shares corners with 6 Ba."], "on_the_method": {"known_error": "On compounds with a large volume per atom in our tests, it missed measured formation enthalpies by 0.06 eV per atom and volumes by 1.7% on average. Its competing phases and elements may have used any of our builds. Put on one zero, their energies agreed within 0.13 meV per atom in nine of ten, but about one magnetic run in fifty ended in another state."}}, "run_times": {"relaxation_and_ground_state": ["The learned potential PET-MAD, first guess at the structure, which DFT may not use (8 atoms): 9 s on 4 vCPUs (AMD EPYC).", "r²SCAN+rVV10 single point, 5 runs: from 4 s (8 atoms, 50 k-points, light settings) to 16 s (16 atoms, 25 k-points, spin-polarised, light settings) on 4 vCPUs (Intel Xeon), summing to 48 s.", "r²SCAN+rVV10 single point, 4 runs (spin-polarised): from 5 s (8 atoms, 200 k-points) to 16 s (16 atoms, 100 k-points) on 16 vCPUs, summing to 34 s.", "r²SCAN+rVV10 relaxation (8 atoms, 50 k-points, spin-polarised, 4 steps): 6 s on 16 vCPUs (Intel Xeon).", "r²SCAN+rVV10 single point with band energies, 4 runs (16 atoms, spin-polarised): from 11 s (18 k-points, bands at 11 k-points) to 50 s (100 k-points, bands at 59 k-points) on 16 vCPUs (Intel Xeon), summing to 1.9 min.", "r²SCAN+rVV10+SOC single point with band energies, 2 runs (16 atoms, 18 k-points): 23 s (with a search for the band edges over many further k-points) and 32 s (bands at 11 k-points) on 16 vCPUs (Intel Xeon).", "Together these used 60 vCPU-minutes."]}}